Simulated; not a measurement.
{"formula": "TiNiIrPt", "space_group": "Pmmm", "property": "plasma frequency and Fermi velocity", "method": {"name": "r²SCAN", "program": "The DFT code and BoltzTraP2 26.3.1", "known_error": "In our tests on 28 metals, its plasma frequencies missed the measured ones by 13% in the median and were mostly too high, most of all in the magnets Fe and FeSn, at 1.7 and 2.6 times the measured."}, "notes": ["BoltzTraP2 interpolated the bands from 588 irreducible k-points. The sums over the Fermi surface are at 300 K, without spin–orbit coupling. The plasma frequency is Drude's, unscreened. All electrons are taken to have one mean free path λ, which isn't calculated. Correlations that make electrons heavier are left out.", "These are the figures of the magnetic order that is given, and can change much with that order.", "The remaining notes are on the crystal's structure and ground state.", "r²SCAN can give a metal moments that are too large, or that the real one lacks, and can choose the wrong order."], "structure": {"cell": {"a": 3.657, "b": 3.805, "c": 3.929}, "sites": [["Ti", "1a", 0, 0, 0], ["Ni", "1g", 0, 0.5, 0.5], ["Ir", "1f", 0.5, 0.5, 0], ["Pt", "1d", 0.5, 0, 0.5]], "relaxed_in": "r²SCAN", "starting_structure": "a calculated one from the Alexandria database"}, "values": {"plasma_frequency_eV": 3.85, "rms_fermi_velocity_1e5_m_per_s": 4.79, "resistivity_times_mean_free_path_1e-16_ohm_m2": 17.1, "lowest_plasma_frequency_eV": 3.22, "highest_plasma_frequency_eV": 4.44, "resistivity_times_mean_free_path_along_best_axis_1e-16_ohm_m2": 13.4, "resistivity_times_mean_free_path_along_worst_axis_1e-16_ohm_m2": 23.6, "spin_polarisation_of_current_percent": -30}, "ground_state": {"method": "r²SCAN", "program": "dft", "energy_above_hull_meV_per_atom": 2, "magnetic_order": "ferromagnetic"}, "notes_on_the_results": {"notes": ["The plasma frequency is 4.44 eV along c, 3.79 along b and 3.22 along a, with a root mean square of 3.85.", "The resistivity times λ is 13.4 × 10⁻¹⁶ Ω m² along c, 16.9 along b and 23.6 along a, with a harmonic mean of 17.1.", "The mean plasma frequency is 2.28 eV for the majority spin and 3.10 eV for the minority spin, which add in squares. In these sums the two spins have 0.09 and 0.24 states per eV and atom, with root-mean-square velocities of 5.41 and 4.53 × 10⁵ m/s. With one relaxation time, the current's spin polarisation is 30%, in favour of the minority spin."]}, "run_times": {"this_property": ["r²SCAN single point with band energies, 3 runs (4 atoms, 4,056 k-points, spin-polarised): from 13 s (bands at 225 k-points) to 17 s (bands at 320 k-points) on 16 vCPUs (AMD EPYC), summing to 47 s.", "BoltzTraP2, band interpolation and Boltzmann transport, 2 runs (4 atoms): 14 s (12 bands, 225 irreducible k-points) and 15 s (13 bands, 588 irreducible k-points) on 4 vCPUs (Intel Xeon).", "Together these used 14 vCPU-minutes."]}}